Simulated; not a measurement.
{"material": "Rh(001) on WO₃(010) (monoclinic tungsten trioxide structure)", "family": "metal films on oxides and halides", "design": {"metal": "Rh(001)", "substrate": "WO3(010)"}, "interface": "Rh(001) on WO₃(010) (monoclinic tungsten trioxide structure)", "metal_structure": "fcc", "model": "A clean film on a clean face, at 0 K. It is strained to a common cell with at least six of its atoms to a layer, and never to a smaller one or a multiple of that, even where the two lattices match, so it usually meets the face at many different sites. The work of adhesion is the work to part them, or twice the metal's surface energy if that is less. The contact angle follows from it by the Young–Dupré equation.", "method": "r²SCAN+rVV10 with PAW at 450 eV, in the DFT code. The learned potential PET-MAD searched for the face's reconstruction and the film's placing, and DFT relaxed the lowest that it found, with the ceramic's lower half held and the film's outer layers rigid. There is no dipole correction. Each material's crystal and surface energy, and an insulator's band edges, were calculated once beforehand, and aren't among this design's timed runs.", "check_against_measurements": {"summary": "The work of adhesion was compared with published wetting, mostly read at second hand (Harding 1970, Ogino 1973, Li 1992, Gladkikh 2015, and others). Nearly all is of liquid drops, whose works were divided by 0.78, the median ratio of the liquids' measured tensions to the calculated surface energies. On 46 pairs, changes were 0.73 J/m² off, against 0.84 for predicting none, but changes of substrate alone were no better than predicting none, and Fe, Co and Ni on silica came out about 1 J/m² too low. So the least change is supported only for a change of metal. A single contact angle, fitted to all pairs, does better, at 0.60. Pairs that reacted in the laboratory were left out, though some are allowed here, such as Ti on MgO. The angle was not scored, and the height and the barrier are unchecked. Three pairs that were found later, on Y₂O₃ and BaTiO₃, were missed by 0.4 to 0.6 J/m², and leave those figures nearly as they are. Only 16 of the listed crystals were compared, so the rest are unchecked, as are films of Sb, Bi and compounds.", "properties": {"work of adhesion": {"bar": "missed, with an error in a change of 0.73 J/m² where at most 0.45 was allowed, and 73% of signs right where 80% were needed", "least_change_taken_as_resolved": "0.8 J/m²"}}, "failed": {"a work of adhesion's change between two substrates": "an error in a change of 0.68 J/m², against a bar of 0.45 and 0.60 for predicting no change"}}, "warnings": ["A barrier below about 1 eV may be no barrier at all, since r²SCAN's Fermi level stops near its own conduction edge, which lies up to 0.8 eV below HSE06's.", "There is no Hubbard U, and no spin unless the metal is a magnet, so electrons that pass to the oxide's cations are poorly described."], "work_of_adhesion_J_per_m2": 0.97, "work_to_part_J_per_m2": 0.97, "work_to_part_before_sides_relax_J_per_m2": 1.44, "work_to_part_by_PET_MAD_J_per_m2": 0.54, "given_back_as_sides_relax_J_per_m2": {"film": 0.03, "ceramic": 0.44}, "contact_angle_degrees": 133, "metal_surface_energy_J_per_m2": 3.08, "ceramic_surface_energy_mean_of_both_faces_J_per_m2": 0.78, "first_layer_above_highest_ceramic_atom_angstrom": 1.55, "first_layer_to_nearest_ceramic_atom": {"Rh–O": {"least_angstrom": 2.05, "mean_angstrom": 2.67, "film_atoms": 8, "film_atoms_near_the_least": 4, "near_means_within_angstrom": 0.35}, "Rh–W": {"least_angstrom": 3.58, "mean_angstrom": 3.85, "film_atoms": 8, "film_atoms_near_the_least": 4, "near_means_within_angstrom": 0.35}}, "in_the_top_angstrom_of_a_cell_of_the_bare_face": "2 O", "area_angstrom2": 55.4, "film_principal_strains": [0.0088, -0.0428], "angle_as_laid_between_film_shortest_in_plane_bond_and_face_shortest_repeat_degrees": 45.6, "k_mesh": [4, 4, 1], "electron_barrier_with_HSE06_edges_eV": 0.05, "ceramic_HSE06_gap_on_its_mesh_eV": 3.1, "barrier_range_over_the_middle_atoms_eV": 0.45, "barrier_definition": "The bulk's HSE06 conduction edge, lined up on the electrostatic potential at the slab's middle atoms, less the slab's r²SCAN+rVV10 Fermi level. The range is the span of those atoms' line-ups. That span is between single sites of a thin, relaxed slab, and isn't the mean's error. In 173 test designs the innermost atoms alone moved the mean by at most about 0.25 eV.", "bulk_HSE06_and_r2SCAN_edges_seconds_on_16_CPUs": 1172, "crystals": ["WO₃ is indexed in P21/c, with a = 7.277 Å, b = 7.432 Å, c = 10.402 Å, β = 132.9°, as DFT relaxed it. It started from the Crystallography Open Database's entry 2106382, which PET-MAD relaxed first."], "structure_relaxed_by_PET_MAD": {"cell_angstrom": [[-4.955, 5.329, 0.0], [-5.446, -5.329, 0.0], [0.0, 0.0, 34.097]], "elements": ["O", "O", "O", "O", "O", "W", "O", "W", "W", "O", "W", "O", "O", "O", "O", "O", "O", "O", "O", "O", "O", "W", "O", "W", "W", "O", "W", "O", "O", "O", "O", "O", "O", "O", "O", "O", "O", "W", "O", "W", "W", "O", "W", "O", "O", "O", "O", "O", "O", "O", "O", "O", "O", "W", "O", "W", "W", "O", "W", "O", "O", "O", "O", "O", "Rh", "Rh", "Rh", "Rh", "Rh", "Rh", "Rh", "Rh", "Rh", "Rh", "Rh", "Rh", "Rh", "Rh", "Rh", "Rh", "Rh", "Rh", "Rh", "Rh", "Rh", "Rh", "Rh", "Rh", "Rh", "Rh", "Rh", "Rh", "Rh", "Rh", "Rh", "Rh"], "positions_angstrom": [[-7.886, 0.267, 5.506], [-4.631, 2.788, 5.5], [-6.612, -3.973, 7.449], [-1.372, -1.205, 7.168], [-6.393, -1.299, 7.172], [-2.588, -0.074, 7.977], [-6.269, 1.454, 7.33], [-5.461, -2.696, 7.947], [-4.825, 2.874, 7.171], [-3.939, -1.248, 7.955], [-7.607, 0.231, 7.167], [-3.675, 1.396, 7.634], [-3.988, -3.794, 7.674], [-9.043, -1.163, 7.599], [-5.77, -2.612, 9.642], [-2.152, -0.018, 9.65], [-7.35, 0.025, 9.49], [-5.255, 2.887, 9.48], [-4.104, -1.154, 11.272], [-3.635, 1.543, 11.218], [-3.922, -3.795, 11.185], [-2.76, -0.066, 11.748], [-9.214, -1.071, 11.279], [-5.391, -2.744, 11.793], [-4.925, 2.899, 11.188], [-6.543, -4.106, 11.836], [-7.568, 0.192, 11.204], [-6.404, 3.903, 11.801], [-6.691, -1.37, 11.801], [-6.222, 1.307, 11.624], [-4.888, -2.607, 13.429], [-2.996, 0.11, 13.436], [-8.197, 0.11, 13.567], [-4.643, 2.722, 13.574], [-6.464, -4.075, 15.334], [-1.55, -1.414, 15.18], [-6.684, -1.491, 15.192], [-2.408, 0.187, 15.668], [-6.289, 1.178, 15.173], [-5.154, -2.462, 15.684], [-5.178, 2.574, 15.192], [-4.063, -1.068, 15.656], [-7.963, -0.103, 15.242], [-3.674, 1.53, 15.786], [-3.866, -3.788, 15.75], [-9.333, -1.158, 15.726], [-5.463, -2.475, 17.471], [-2.218, -0.015, 17.449], [-7.37, -0.028, 17.341], [-5.534, 2.679, 17.344], [-3.703, -1.379, 19.278], [-3.911, 1.298, 19.224], [-9.064, 1.212, 19.261], [-2.388, 0.176, 19.484], [-8.993, -1.474, 19.067], [-5.094, -2.507, 19.479], [-5.242, 2.577, 19.034], [-6.695, -3.769, 19.457], [-7.804, -0.136, 19.005], [-5.99, 4.139, 19.686], [-6.402, -1.094, 19.717], [-6.555, 1.475, 19.576], [-5.044, -2.656, 21.29], [-2.635, 0.116, 21.285], [-7.541, 4.05, 22.875], [-4.933, 4.04, 22.889], [-10.266, 1.35, 22.875], [-7.653, 1.39, 22.906], [-5.092, 1.425, 22.905], [-7.443, 6.803, 22.875], [-7.815, -1.225, 22.895], [-10.169, 4.1, 22.878], [-8.797, 5.398, 24.777], [-6.177, 5.424, 24.753], [-11.53, 2.727, 24.762], [-8.911, 2.754, 24.77], [-6.322, 2.76, 24.766], [-3.721, 2.734, 24.775], [-9.035, 0.086, 24.779], [-6.433, 0.06, 24.763], [-7.558, 4.073, 26.703], [-4.957, 4.073, 26.703], [-10.281, 1.409, 26.703], [-7.68, 1.409, 26.703], [-5.08, 1.409, 26.703], [-7.435, 6.738, 26.703], [-7.803, -1.255, 26.703], [-10.158, 4.073, 26.703], [-8.797, 5.405, 28.597], [-6.196, 5.405, 28.597], [-11.52, 2.741, 28.597], [-8.919, 2.741, 28.597], [-6.319, 2.741, 28.597], [-3.718, 2.741, 28.597], [-9.042, 0.077, 28.597], [-6.442, 0.077, 28.597]]}, "structure_relaxed_by_DFT": {"cell_angstrom": [[-4.955, 5.329, 0.0], [-5.446, -5.329, 0.0], [0.0, 0.0, 34.097]], "elements": ["O", "O", "O", "O", "O", "W", "O", "W", "W", "O", "W", "O", "O", "O", "O", "O", "O", "O", "O", "O", "O", "W", "O", "W", "W", "O", "W", "O", "O", "O", "O", "O", "O", "O", "O", "O", "O", "W", "O", "W", "W", "O", "W", "O", "O", "O", "O", "O", "O", "O", "O", "O", "O", "W", "O", "W", "W", "O", "W", "O", "O", "O", "O", "O", "Rh", "Rh", "Rh", "Rh", "Rh", "Rh", "Rh", "Rh", "Rh", "Rh", "Rh", "Rh", "Rh", "Rh", "Rh", "Rh", "Rh", "Rh", "Rh", "Rh", "Rh", "Rh", "Rh", "Rh", "Rh", "Rh", "Rh", "Rh", "Rh", "Rh", "Rh", "Rh"], "positions_angstrom": [[-7.886, 0.267, 5.506], [-4.631, 2.788, 5.5], [-6.612, -3.973, 7.449], [-1.372, -1.205, 7.168], [-6.393, -1.299, 7.172], [-2.588, -0.074, 7.977], [-6.269, 1.454, 7.33], [-5.461, -2.696, 7.947], [-4.825, 2.874, 7.171], [-3.939, -1.248, 7.955], [-7.607, 0.231, 7.167], [-3.675, 1.396, 7.634], [-3.988, -3.794, 7.674], [-9.043, -1.163, 7.599], [-5.77, -2.612, 9.642], [-2.152, -0.018, 9.65], [-7.35, 0.025, 9.49], [-5.255, 2.887, 9.48], [-4.104, -1.154, 11.272], [-3.635, 1.543, 11.218], [-3.922, -3.795, 11.185], [-2.76, -0.066, 11.748], [-9.214, -1.071, 11.279], [-5.391, -2.744, 11.793], [-4.925, 2.899, 11.188], [-6.543, -4.106, 11.836], [-7.568, 0.192, 11.204], [-6.404, 3.903, 11.801], [-6.691, -1.37, 11.801], [-6.222, 1.307, 11.624], [-4.888, -2.607, 13.429], [-2.996, 0.11, 13.436], [-8.197, 0.11, 13.567], [-4.643, 2.722, 13.574], [-6.464, -4.065, 15.331], [-1.529, -1.402, 15.154], [-6.682, -1.474, 15.161], [-2.393, 0.171, 15.698], [-6.292, 1.191, 15.171], [-5.181, -2.449, 15.716], [-5.155, 2.577, 15.205], [-4.053, -1.069, 15.661], [-7.963, -0.079, 15.251], [-3.662, 1.528, 15.784], [-3.886, -3.782, 15.756], [-9.33, -1.155, 15.712], [-5.514, -2.45, 17.468], [-2.188, -0.031, 17.451], [-7.383, -0.049, 17.324], [-5.503, 2.722, 17.328], [-3.75, -1.35, 19.297], [-3.902, 1.306, 19.209], [-9.061, 1.244, 19.233], [-2.429, 0.144, 19.518], [-9.025, -1.442, 19.075], [-5.15, -2.522, 19.514], [-5.214, 2.607, 19.028], [-6.682, -3.804, 19.48], [-7.801, -0.102, 19.005], [-6.04, 4.107, 19.731], [-6.454, -1.121, 19.749], [-6.536, 1.458, 19.513], [-5.046, -2.66, 21.315], [-2.655, 0.128, 21.315], [-7.538, 4.032, 22.84], [-4.931, 4.046, 22.871], [-10.266, 1.337, 22.847], [-7.648, 1.395, 22.885], [-5.084, 1.432, 22.889], [-7.432, 6.826, 22.842], [-7.804, -1.219, 22.877], [-10.154, 4.126, 22.844], [-8.786, 5.403, 24.76], [-6.174, 5.426, 24.749], [-11.516, 2.734, 24.753], [-8.905, 2.756, 24.758], [-6.311, 2.766, 24.751], [-3.711, 2.739, 24.763], [-9.026, 0.092, 24.76], [-6.425, 0.067, 24.752], [-7.546, 4.08, 26.684], [-4.945, 4.08, 26.684], [-10.269, 1.415, 26.684], [-7.668, 1.415, 26.684], [-5.068, 1.415, 26.684], [-7.423, 6.744, 26.684], [-7.791, -1.249, 26.684], [-10.146, 4.08, 26.684], [-8.784, 5.412, 28.578], [-6.184, 5.412, 28.578], [-11.508, 2.748, 28.578], [-8.907, 2.748, 28.578], [-6.307, 2.748, 28.578], [-3.706, 2.748, 28.578], [-9.03, 0.083, 28.578], [-6.43, 0.083, 28.578]]}, "run_times": ["search of a film's placings with PET-MAD (96 atoms): 135 s on 16 vCPUs (AMD EPYC).", "r²SCAN+rVV10 relaxation of a slab, 5 runs (32 to 96 atoms): 37 to 331 s each on 16 vCPUs (AMD EPYC, Intel Xeon).", "r²SCAN+rVV10 levels of a slab (96 atoms): 99 s on 16 vCPUs (Intel Xeon)."]}